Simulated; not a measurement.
{"formula": "Ca2AgZn3", "space_group": "Cm", "property": "optical response and colour of a metal", "method": {"name": "r²SCAN", "program": "dft", "known_error": "In our tests on 21 metals, its reflectance near 633 nm missed the measured one by 4 percentage points in the median, but by 19 to 28 in copper, TiN and AuAl₂, and in an earlier test by 38 in VN."}, "notes": ["The spectrum is that of independent particles, without local fields or spin–orbit coupling. The free electrons' damping isn't calculated, but taken as 0.1 eV. The transitions between bands are smeared by 0.1 eV, and their lifetimes, which would smooth peaks and dips, are left out.", "A reflectance is a flat surface's at normal incidence, and the colour is that of its mirror reflection in daylight. They and ε are means over polarisations. The film is free-standing and has that mean ε, and the sunlight is AM1.5G. The sphere is far smaller than the wavelength, and a value for a range is a mean over photon energy.", "The lowest plasmon is taken as the first energy at which ε₁ rises through zero with an ε₂ under 2, or under 5 if that zero is sharp. The strongest peak of energy loss can lie far higher. Over 8 eV ε₁ often grazes zero, so the plasmon can be many eV wide, and another zero could have counted. Its energy hasn't been tested against measurement."], "structure": {"cell": {"a": 10.467, "b": 4.581, "c": 7.37, "beta": 133.97}, "sites": [["Ca", "2a", 0, 0, 0], ["Ca", "2a", 0.1047, 0, 0.6069], ["Ag", "2a", 0.3916, 0, 0.5834], ["Zn", "2a", 0.3857, 0, 0.1971], ["Zn", "2a", 0.7094, 0, 0.3984], ["Zn", "2a", 0.7243, 0, 0.0462]], "relaxed_in": "r²SCAN", "starting_structure": "a calculated one from the Materials Project"}, "values": {"unscreened_plasma_energy_of_free_electrons_eV": 4.29, "least_unscreened_plasma_energy_over_polarisations_eV": 3.79, "polarisation_of_plasmon_and_onset": "in the direction in which the crystal conducts best", "lowest_plasmon_eV": 11.09, "interband_onset_eV": null, "reflectance_percent": {"450 nm": 64, "550 nm": 70, "633 nm": 69, "650 nm": 68}, "permittivity_at_633_nm": {"ε1": -12, "ε2": 17}, "interband_ε2": {"0.5 eV": 72, "0.75 eV": 55, "1 eV": 37, "1.25 eV": 28, "1.5 eV": 24, "2 eV": 16, "3 eV": 6.7, "5 eV": 3.5}, "plasmonic_quality_−ε1/ε2_at_633_nm": 0.71, "colour_CIELAB": {"L*": 87, "a*": -3, "b*": 5, "C*": 5}, "sunlight_absorbed_by_an_opaque_piece_percent": 30, "daylight_through_a_10_nm_film_percent": 28, "width_of_hyperbolic_range_eV": 0.0, "absorption_of_a_small_sphere_in_water_um2_per_um3": {"400 to 700 nm": 22, "700 to 1350 nm": 4.5}, "mean_interband_ε2_from_800_to_2500_nm": 41}, "ground_state": {"method": "r²SCAN", "program": "dft", "energy_above_hull_meV_per_atom": 1, "magnetic_order": "none"}, "notes_on_the_results": {"notes": ["The free electrons' plasma energy is 4.29 eV (5.0 along b, 4.0 at 28° from a and 3.8 at 16° from c). The plasmon is given for light polarised in the direction in which the crystal conducts best. With the transitions between bands, the lowest plasmon lies at 11.09 eV, where that polarisation's ε₁ rises through zero and ε₂, with the free electrons' part, is 0.60.", "Up to 8 eV, the mean ε₂ of the transitions between bands has a local peak of 4.2 at 5.4 eV. For light polarised in the direction in which the crystal conducts best, the ε₂ of the transitions between bands is already over 1 at 0.3 eV, the lowest energy that is looked at, so no onset is given. A clear window, in which it stays under 1 just above the plasmon, is looked for only where the plasmon lies under 5 eV.", "At 633 nm, by axis, ε is −16 + 13i along b, −13 + 19i nearly perpendicular to the bc plane and −6.8 + 20i at 9° from c. Depending on the polarisation, the reflectance runs from 61 to 76%, a contrast of 15 points.", "Between 0.5 and 5 eV, a small sphere of it in water absorbs with its most prominent peak at 4.04 eV, where its cross-section for each volume is 116 μm² per μm³ and ε is −3.1 + 2.8i for the polarisation that absorbs most. The sphere's plasmon needs ε₁ near −3.5 and a small ε₂."]}, "run_times": {"this_property": ["r²SCAN single point with independent-particle optics (6 atoms, 500 k-points, 47 empty bands, k·p interpolation between the k-points): 74 min on 4 vCPUs (AMD EPYC)."]}}